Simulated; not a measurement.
{"formula": "Cs4(SH)2Se", "space_group": "I4/mmm", "property": "effective masses", "method": {"name": "r²SCAN+rVV10 without spin–orbit coupling or phonons, as the bare bands' conductivity masses, averaged over each edge's carriers at 300 K", "program": "The DFT code and BoltzTraP2 26.3.1", "known_error": "We have no test on bands as narrow as its holes', whose masses depend strongly on the functional, and whose real carriers often hop as small polarons, while in our tests the electrons' masses of 12 semiconductors were 8% off HSE06's."}, "notes": ["A carrier's mass is the harmonic mean over directions.", "The distance to the next band is the least at one k-point, among the states within 0.1 eV of the edge.", "Values are capped at 50 mₑ. A heavier mass is only rough, and the interpolation's noise can make it far too light.", "Coordinates of k are in the reciprocal axes of the conventional cell.", "The remaining notes are on the crystal's structure and ground state.", "The gap in r²SCAN+rVV10 is typically 20 to 30% too narrow, by our tests."], "structure": {"cell": {"a": 6.15, "c": 15.888}, "sites": [["Cs", "8g", 0, 0.5, 0.1301], ["H", "4e", 0, 0, 0.1753], ["Se", "2a", 0, 0, 0], ["S", "4e", 0, 0, 0.2612]], "relaxed_in": "r²SCAN+rVV10", "starting_structure": "a calculated one from the Alexandria database"}, "values": {"electron_mass_mₑ": 0.53, "electron_masses_by_direction_mₑ": {"in the ab plane": 0.53, "along c": 0.52}, "electron_density_of_states_mass_mₑ": 0.5, "effective_density_of_conduction_states_at_300_K_per_cm3": 8.8e+18, "conduction_bottom_at": "Γ", "distance_to_the_next_conduction_band_eV": 0.9, "hole_mass_mₑ": 7.2, "hole_masses_by_direction_mₑ": {"in the ab plane": 4.9, "along c": "over 50"}, "hole_density_of_states_mass_mₑ": 9.7, "effective_density_of_valence_states_at_300_K_per_cm3": 7.5e+20, "valence_top_at": "zone-boundary point k = (0.5, 0.5, 0)", "distance_to_the_next_valence_band_eV": 0.08}, "ground_state": {"method": "r²SCAN+rVV10", "program": "dft", "energy_above_hull_meV_per_atom": 29, "magnetic_order": "none"}, "notes_on_the_results": {"notes": ["Holes, whose edge lies at the zone-boundary point k = (0.5, 0.5, 0): 4.89 mₑ in the ab plane and 160 along c, with a harmonic mean of 7.23. Their density-of-states mass, with all bands and valleys, is 9.66 mₑ. At the edge's own wavevector, the next band lies 0.17 eV lower. Among the states within 0.1 eV of the edge, that vertical distance falls to about 0.08 eV."]}, "run_times": {"this_property": ["r²SCAN+rVV10 single point with band energies, 2 runs (9 atoms, 32 k-points): 7 s (bands at 1 k-point) and 9 s (bands at 27 k-points) on 4 vCPUs (Intel Xeon).", "r²SCAN+rVV10 single point with band energies, 4 runs (9 atoms, 32 k-points): from 9 s to 17 s (both of those: bands at 320 k-points) on 16 vCPUs, summing to 54 s.", "BoltzTraP2, band interpolation and Boltzmann transport (9 atoms, 4 bands, 222 irreducible k-points): 3 s on 4 vCPUs (AMD EPYC).", "Together these used 16 vCPU-minutes."]}}